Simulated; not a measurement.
{"formula": "V12MnAl3", "space_group": "Pmmm", "property": "magnetic ground state among collinear orders", "method": {"name": "r²SCAN", "program": "dft", "known_error": "On metals of V to Ni other than oxides and halides in our tests, it told rightly whether a magnet has a net moment or is an antiferromagnet in 82 of 96, made strong magnets' net moments 14% too large on average, and gave moments to 13 of 22 that have no magnetic order. Its competing phases and elements may have used any of our builds. Put on one zero, their energies agreed within 0.13 meV per atom in nine of ten, but about one magnetic run in fifty ended in another state."}, "notes": ["The moments are spins alone, and a site's is that within a sphere whose radius is about 0.4 of its atom's shortest bond.", "A label such as V1 counts that element's sites, in the structure's order.", "Moments that are too large can reverse the polarisation's sign, as they do in iron.", "In our tests r²SCAN made most magnetic metals' net moments too large, a few by over half. A weak moment can be several times too large, and even a large one may not be real."], "caution": "Some of these results are doubtful; see the notes after them.", "values": {"magnetic_order": "ferrimagnetic", "kind_of_order_is_decided_in_this_method": true, "net_moment_μB_per_formula_unit": 3.69, "magnetisation_T": 0.2, "site_moments_μB": {"V1": 0.35, "V2": 0.33, "V3": 0.45, "V4": 0.22, "V5": 0.45, "Mn": -2.46}, "spin_polarisation_at_fermi_level_percent": -34, "list_of_orders": [{"order": "parallel spins on Mn with V1, V2, V3 and V5 opposed", "energy_meV_per_magnetic_atom": 0}, {"order": "spins opposed in all of the V2–V2 pairs at 2.35 Å, none of the Mn–Mn pairs at 4.75 Å, none of the V2–V2 pairs at 4.78 Å and half of the Mn–V2 pairs at 5.45 Å", "energy_meV_per_magnetic_atom": 53}, {"order": "another order (no moment on V)", "energy_meV_per_magnetic_atom": 55}]}, "structure": {"cell": {"a": 4.755, "b": 4.778, "c": 9.505}, "sites": [["V", "2i", 0.2557, 0, 0], ["V", "2j", 0.2526, 0, 0.5], ["V", "2r", 0, 0.5, 0.1204], ["V", "2r", 0, 0.5, 0.3738], ["V", "4v", 0.5, 0.256, 0.2447], ["Mn", "1f", 0.5, 0.5, 0], ["Al", "1h", 0.5, 0.5, 0.5], ["Al", "2q", 0, 0, 0.2502]], "relaxed_in": "r²SCAN", "starting_structure": "a calculated one from the Alexandria database"}, "ground_state": {"method": "r²SCAN", "program": "dft", "energy_above_hull_meV_per_atom": 77}, "notes_on_the_results": {"notes": ["By their coarse meshes of k-points, the list's energies can be several meV off.", "The polarisation is averaged over about 0.1 eV, and is negative since it favours the minority spin.", "This is the lowest state found from 68 collinear starts. The list's distances and energies, per Mn, are from rougher runs with fewer k-points, on the structure relaxed from parallel spins. With the two compared states relaxed and with the full k-points, the best other state whose large spins aren't parallel lies 15.1 meV per Mn higher. The list leaves out further states, from +168 up."]}}